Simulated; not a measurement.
{"formula": "YCoSi", "space_group": "P4/nmm", "property": "electric field gradients and quadrupole couplings", "method": {"name": "r²SCAN", "program": "dft", "known_error": "In our tests on 74 crystals, none a known magnet or with a U, 83 quadrupole couplings lay typically 10% from the measured ones, but small ones can be far off, and in four salts with nearly degenerate d orbitals Fe's Mössbauer splittings were mostly 1.6 to 3 times too large."}, "notes": ["The gradients are for atoms at rest. Vzz is the tensor's principal value of largest size. A coupling is the size of eQVzz/h, for the isotope's tabulated quadrupole moment Q (Stone, IAEA, INDC(NDS)-0833, 2021).", "The gradients are those of the magnetic state, whose order, uneven filling of the orbitals or slight distortion can give a site a gradient or an asymmetry that the structure's symmetry forbids. Where it makes a site's atoms differ, the largest is given. An NQR line leaves out the hyperfine field of that order, which would split it.", "The remaining notes are on the crystal's structure and ground state.", "r²SCAN can give a metal moments that are too large, or that the real one lacks, and can choose the wrong order."], "caution": "Some of these results are doubtful; see the notes after them.", "structure": {"origin_choice": 2, "cell": {"a": 4.018, "c": 6.519}, "sites": [["Y", "2c", 0.25, 0.25, 0.3148], ["Co", "2a", 0.75, 0.25, 0], ["Si", "2c", 0.25, 0.25, 0.8149]], "relaxed_in": "r²SCAN", "starting_structure": "a calculated one from the Open Quantum Materials Database"}, "values": {"sites": {"Y": {"Vzz_1e21_V_per_m2": 0.99, "asymmetry": 0.19}, "Co": {"Vzz_1e21_V_per_m2": 3.2, "asymmetry": 0.77, "Vzz_axis": "at right angles to c", "isotope": "59Co", "quadrupole_coupling_size_MHz": 32.5, "highest_NQR_line_MHz": 6.53}, "Si": {"Vzz_1e21_V_per_m2": 0.68, "asymmetry": 0.28}}}, "ground_state": {"method": "r²SCAN", "program": "dft", "energy_above_hull_meV_per_atom": 0, "magnetic_order": "antiferromagnetic"}, "notes_on_the_results": {"notes": ["By Löwdin's projections, Co's d orbitals hold 7.94 electrons, and dxy + dx²−y² − (dxz + dyz)/2 − dz² is +0.15, with z along the axis of Vzz. These counts move charge from anions to cations, so they compare only between sites with like neighbours, and to about 0.03 electron. A positive imbalance makes Vzz more positive, but uneven p orbitals, which aren't counted, often outweigh it.", "At Y and Si, a coarser mesh of k-points may change the gradient by up to a quarter, or by 0.04 × 10²¹ V/m² where it is small.", "The remaining notes are on the crystal's structure and ground state.", "In its magnetic order, a distortion strains the crystal by up to 1.0%, which is averaged out in the structure that is given."]}, "run_times": {"this_property": ["r²SCAN single point with electric field gradients, 2 runs (12 atoms, spin-polarised): 35 s (420 k-points) and 51 s (896 k-points) on 16 vCPUs (AMD EPYC).", "r²SCAN single point (12 atoms, 490 k-points, spin-polarised): 47 s on 16 vCPUs (AMD EPYC).", "Together these used 35 vCPU-minutes."]}}